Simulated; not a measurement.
{"formula": "Na6ZrO5", "space_group": "I4mm", "property": "Bader charges", "method": {"name": "r²SCAN, with Bader's analysis of the density", "program": "our DFT code", "known_error": "In our tests on over 100 crystals, our DFT code's and VASP's mean charges of an element differed by 0.01 e in the median, and by about 0.3 e at most, in perchlorates, where our DFT code's match a calculation with all the electrons."}, "notes": ["Sites are numbered by element in the order of the structure's list, and are given only where an element's atoms differ by 0.05 e or more.", "A Bader charge is not an oxidation state: in a salt it's usually smaller, and in an alloy it also counts how the atoms share the space.", "Our own script averages the atoms' charges, and gives any maximum of the density on a bond between two like atoms of a non-metal or metalloid to those atoms.", "The remaining notes are on the crystal's structure and ground state.", "The gap in r²SCAN is typically 20 to 30% too narrow, by our tests."], "structure": {"cell": {"a": 7.651, "c": 5.429}, "sites": [["Na", "4b", 0, 0.5, 0], ["Na", "8c", 0.1989, 0.1989, 0.102], ["Zr", "2a", 0, 0, 0.6555], ["O", "2a", 0, 0, 0.2897], ["O", "8d", 0.2643, 0, 0.7592]], "relaxed_in": "r²SCAN", "starting_structure": "a calculated one, made by putting other elements into a structure from the Materials Project or the Crystallography Open Database and relaxing it with the learned potential PET-OMat"}, "values": {"mean_charges_e": {"Na": 0.84, "Zr": 2.52, "O": -1.51}, "charges_of_unlike_sites_e": {"O1": -1.47, "O2": -1.52}, "mean_basin_volumes_Å3": {"Na": 8.7, "Zr": 11.5, "O": 19.1}}, "ground_state": {"method": "r²SCAN", "program": "our DFT code", "energy_above_hull_meV_per_atom": 13, "magnetic_order": "none"}, "run_times": {"this_property": ["Our DFT code, r²SCAN single point with Bader charges (12 atoms, 256 k-points): 16 s on 4 vCPUs (Intel Xeon)."]}}